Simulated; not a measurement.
{"subject": "ZnO with Al on 2.08% of the Zn sites (8.8×10²⁰ cm⁻³)", "series": ["Dopants on 2.08% of the Zn sites of ZnO (8.8×10²⁰ cm⁻³)", "Al on Zn in ZnO"], "host": {"name": "ZnO", "space_group": "P6_3mc", "conventional_vectors_ang": {"a": [3.235, 0.0, 0.0], "b": [-1.618, 2.802, 0.0], "c": [0.0, 0.0, 5.212]}, "about": "Its lattice was relaxed beforehand in our DFT code, with r²SCAN.", "conduction_edge_at": "Γ", "valence_edge_at": "Γ"}, "cell": {"about": "One neutral dopant in a periodic cell with the undoped lattice, so the dopants form an ordered array, all of them substitutional, with no pairs, clusters or compensating defects. It doesn't show whether so much can be dissolved, or how much of it would be active in a real sample. In particular, one neutral dopant can't form a negative DX centre by taking another's electron.", "formula": "Zn47O48Al", "nearest_dopants_apart_ang": 10.4, "vectors_ang": [[0.0, 0.0, -10.423], [-9.706, -5.604, 0.0], [-9.706, 5.604, 0.0]]}, "structure": {"method": "r²SCAN in VASP 6.6.1 (our patched build), on a k-mesh of 3×3×3, through Γ, with our own optimiser. PBEsol first relaxed 6 starts with no symmetry in a cell of 72 atoms: the dopant on its site, with its neighbours moved out or in, with a bond broken in either of two ways, and shaken. r²SCAN then relaxed the lowest few there, each with the symmetry that it nearly had, and the best once more with no symmetry and a bond stretched. The lowest, and up to three others that might be lower at this concentration, were then relaxed in this cell. A form with less symmetry is taken only if it's lower by about 0.03 eV. In r²SCAN, a dopant whose valence differs from the replaced atom's began with a moment, and unless one is given lost it, or was lower without it. A hybrid's own relaxation, which wasn't run, might trap a carrier that this leaves free.", "site": "Zn site, beside 4 O", "point_group": "3m", "keeps_the_site's_symmetry": true, "dopant's_move_ang": 0.01, "bonds_ang": ["O 1.788", "O 1.788", "O 1.788", "O 1.790"], "the_replaced_atom's_bonds_ang": ["O 1.971", "O 1.971", "O 1.971", "O 1.978"], "atoms_near_the_dopant_ang": ["Al 0.000 0.000 0.000", "O -1.467 -0.847 -0.574", "O 0.000 1.694 -0.574", "O 1.467 -0.847 -0.574", "O 0.000 0.000 1.790", "Zn -1.623 -0.937 2.595", "Zn 0.000 1.874 2.595", "Zn 1.623 -0.937 2.595", "Zn 0.000 1.866 -2.614", "Zn 1.616 -0.933 -2.614", "Zn -1.616 -0.933 -2.614", "O 0.000 0.000 -3.224", "Zn -3.236 0.011 -0.008", "Zn 1.609 -2.808 -0.008", "Zn -1.609 -2.808 -0.008", "Zn 1.628 2.797 -0.008", "Zn -1.628 2.797 -0.008", "Zn 3.236 0.011 -0.008", "O -3.223 0.003 1.960", "O 1.609 -2.793 1.960", "O -1.609 -2.793 1.960", "O 1.614 2.790 1.960", "O -1.614 2.790 1.960", "O 3.223 0.003 1.960", "O 0.000 -3.730 -0.648", "O 3.230 1.865 -0.648", "O -3.230 1.865 -0.648"]}, "lattice_strain": {"method": "r²SCAN in VASP 6.6.1 (our patched build): the doped cell's stress, less the undoped cell's and corrected for the plane waves' cutoff and the forces left on its atoms, over the host's stiffness. This is the strain that would free the cell, to first order, averaged over the dopant's orientations. It includes the free carriers' own effect. The bands below are at the undoped lattice, and the gap's further change is the undoped host's under this strain, in r²SCAN.", "known_error": "Against measured lattices, for 17 dopants in Si, Ge, diamond, GaAs, GaSb and two oxides, the median error in the strain over the dopants' density was 0.25 Å³, or 9%, with every sign right, which passed our check. In those oxides, Nb's in SrTiO₃ was 1% too large, and Sn's in In₂O₃ 37% too small. It has no layered host.", "mean_linear_strain_percent": -0.016, "by_axis_percent": {"across c": -0.058, "along c": 0.067}, "linear_strain_over_the_dopants'_density_ang3": -0.18, "gap's_further_change_eV": -0.001}, "bands": {"method": "Each method is a self-consistent run in VASP 6.6.1 (our patched build) on the structure above, with a Gaussian smearing of 0.08 eV and no spin–orbit coupling. Our own script unfolds its orbitals by projecting them on the host's Bloch states. A doped cell's band edge is where most of the weight of the host's edge state has gone, so the dopant's own states may lie in the gap beyond it. Where the dopant splits degenerate states, an edge or valley is the mean of those that fold onto one k-point of the cell. Changes are from the same cell with no dopant, and an edge's own shift is against the mean potential at the cores of the host's atoms beyond the dopant's neighbours. A share on an atom is that of the weight within all the atoms' spheres. Carriers count as free where over half of their orbital (or 35%, if that gives a whole number of them) lies on the host's few states nearest the edge, or nearly all on its nearest dozen, and the edge itself holds some. Two filled orbitals that share one such state evenly count as one. The plane waves reach 430 eV, with the PAW files Al_GW, O_GW and Zn_GW. The undoped host's Fermi surface for that many carriers comes from fine k-meshes of its primitive cell, in the same method, at 0 K, and gives the rigid bands' values. The unfolded band's shift and slope at one pair of k-points then give the values with the dopant, and those with the same carriers in a uniform background in its place. Those points lie away from the array's Bragg planes, on HSE06's surface for the nearest of 0.5, 1, 2 or 3 carriers in the cell. An ordered array also slows an orbital just by mixing in the host's states that it folds nearby, as a random alloy wouldn't. So the slope is divided by that which the same mixture of up to 14 of the nearest would have in the rigid bands. The Fermi level and the edges keep the array's repulsion between those states, except among nearly level ones, whose mean is taken. The optical mass is ne²/ε₀ωp², with ωp unscreened, so a measured plasma edge lies lower by about √ε∞. It has no enhancement by phonons. None of these functionals has the carriers' dynamical screening, which narrows a real doped crystal's gap, and only the hybrid has part of their exchange. The absorption edge is the lowest vertical transition that the carriers don't block, whether or not it's allowed, with no excitons or band tails. The band that holds no carriers is taken to shift as its edge does. The array folds host states near the conduction edge onto each other, and the dopant's self-consistent potential mixes them. The scattering potential is the root-mean-square matrix element between those that first become nearly level, about 1.05 eV from the edge and 0.60 Å⁻¹ apart, times the cell's volume. Where a second band is nearly level at the same wavevector, the mean includes the element with it too, which may be zero by symmetry. In the Born approximation the rate of scattering between them goes as its square. It isn't a mobility, and says nothing of scattering between other states. It's left out where the dopant mixes them strongly with further levels.", "known_error": "The masses missed our check against measured plasma energies: for 10 pairs of host and dopant, HSE06's median error was 32%, and the meta-GGAs' 19 to 34%. In HSE06, Mo in In₂O₃ got no mass, and counts as a miss. P in Ge was within 1%, Sn in In₂O₃ about 10% too light, C in GaAs 45% too heavy, and Nb in SrTiO₃ 65% too light. Two labs' masses for Al in ZnO themselves differ by a factor of 1.8. The rise of the absorption edge, or of the Fermi level over the valence edge, missed our check: for 10 donors in oxides and GaN, HSE06's was always above the measured one, by a median of 0.24 eV, or 82%, and the meta-GGAs' by 0.23 to 0.29 eV. It had the right order in 39 of the 41 pairs of one lab's samples that differ by over 0.05 eV. The gap's narrowing by carriers missed our check: for Si in β-Ga₂O₃ and Zn in GaAs, HSE06 gave only about 12% of that inferred from measurements, and the meta-GGAs about 5%. In our tests on F in ZnO and Al in Si, a cutoff of 620 eV with finer grids moved the meta-GGAs' change of gap, Fermi level and mass by at most 1%. For Al in 54 atoms of Si, a finer k-mesh moved HSE06's by 3%, 1% and under 1%. The array's shape matters. For 147 dopants in two shapes of cell, scaled to one concentration, r²SCAN's change of gap differed by a median of 0.012 eV (28% of it), and for one in ten by over 0.04 eV, or more than its own size. Between two shapes of cell, for 120 donors and acceptors in r²SCAN, the dopant's effect on the Fermi level differed by a median of 0.006 eV (2% of its depth), and for one in ten by over 0.04 eV (9%). Its effect on the mass differed by under 4% of the mass for nine in ten.", "HSE06, a screened hybrid": {"k_mesh": "2×2×2, shifted off Γ", "spin": "It was run without spin.", "outcome": "Each dopant gives 1 free electron to the host's conduction band, or 8.8×10²⁰ cm⁻³.", "undoped_gap_eV": 2.513, "gap_change_eV": -0.092, "conduction_edge": {"shift_eV": -0.128, "weight_kept_percent": 100, "on_the_dopant_percent": 0.7}, "valence_edge": {"shift_eV": -0.036, "weight_kept_percent": 92, "on_the_dopant_percent": 0.1}, "free_electrons": {"with_the_dopant": {"fermi_level_above_the_conduction_edge_eV": 1.03, "fermi_level_above_the_valence_edge_eV": 3.451, "absorption_edge's_rise_eV": 1.054, "optical_mass_in_electron_masses": 0.412, "unscreened_plasma_energy_eV": 1.72}, "undoped_in_a_uniform_background": {"gap_change_eV": -0.105, "fermi_level_above_the_conduction_edge_eV": 1.038, "absorption_edge's_rise_eV": 1.049, "optical_mass_in_electron_masses": 0.411, "unscreened_plasma_energy_eV": 1.72}, "undoped_with_rigid_bands": {"fermi_level_above_the_conduction_edge_eV": 1.011, "absorption_edge's_rise_eV": 1.127, "optical_mass_in_electron_masses": 0.419, "optical_mass_by_axis": {"across c": 0.425, "along c": 0.408}, "unscreened_plasma_energy_eV": 1.7, "states_at_the_fermi_level_per_eV_cm3": 1.7e+21}}, "band_at_the_fermi_surface": {"slope_over_the_undoped_band's": 1.02, "with_only_the_seven_nearest_put_down_to_the_array": 1.02, "with_the_array's_own_slowing": 1.02, "weight_kept_percent": 99, "on_the_dopant_percent": 0.5, "mostly_in_its_shell": "s", "on_the_replaced_atom_when_undoped_percent": 1.0}, "scattering_potential_for_electrons_eV_ang3": 19.0}, "r²SCAN, a meta-GGA": {"k_mesh": "3×3×3, through Γ", "spin": "It was run without spin.", "outcome": "Each dopant gives 1 free electron to the host's conduction band, or 8.8×10²⁰ cm⁻³.", "undoped_gap_eV": 1.232, "gap_change_eV": -0.002, "conduction_edge": {"shift_eV": -0.037, "weight_kept_percent": 100, "on_the_dopant_percent": 0.7}, "valence_edge": {"shift_eV": -0.035, "weight_kept_percent": 92, "on_the_dopant_percent": 0.0}, "free_electrons": {"with_the_dopant": {"fermi_level_above_the_conduction_edge_eV": 1.053, "fermi_level_above_the_valence_edge_eV": 2.283, "absorption_edge's_rise_eV": 1.162, "optical_mass_in_electron_masses": 0.438, "unscreened_plasma_energy_eV": 1.67}, "undoped_in_a_uniform_background": {"gap_change_eV": -0.018, "fermi_level_above_the_conduction_edge_eV": 1.064, "absorption_edge's_rise_eV": 1.157, "optical_mass_in_electron_masses": 0.436, "unscreened_plasma_energy_eV": 1.67}, "undoped_with_rigid_bands": {"fermi_level_above_the_conduction_edge_eV": 1.06, "absorption_edge's_rise_eV": 1.171, "optical_mass_in_electron_masses": 0.437, "optical_mass_by_axis": {"across c": 0.443, "along c": 0.424}, "unscreened_plasma_energy_eV": 1.67, "states_at_the_fermi_level_per_eV_cm3": 1.7e+21}, "rigid_bands'_change_with_spin_orbit_coupling": {"fermi_level's_depth_eV": 0.0, "optical_mass_percent": 0}}, "band_at_the_fermi_surface": {"slope_over_the_undoped_band's": 1.0, "with_only_the_seven_nearest_put_down_to_the_array": 1.0, "with_the_array's_own_slowing": 1.0, "weight_kept_percent": 99, "on_the_dopant_percent": 0.4, "on_the_replaced_atom_when_undoped_percent": 0.9}, "scattering_potential_for_electrons_eV_ang3": 12.0}, "TASK, a meta-GGA made for band gaps": {"k_mesh": "3×3×3, through Γ", "spin": "It was run without spin.", "outcome": "Each dopant gives 1 free electron to the host's conduction band, or 8.8×10²⁰ cm⁻³.", "undoped_gap_eV": 2.066, "gap_change_eV": -0.026, "conduction_edge": {"shift_eV": -0.059, "weight_kept_percent": 100, "on_the_dopant_percent": 0.6}, "valence_edge": {"shift_eV": -0.033, "weight_kept_percent": 92, "on_the_dopant_percent": 0.0}, "free_electrons": {"with_the_dopant": {"fermi_level_above_the_conduction_edge_eV": 0.976, "fermi_level_above_the_valence_edge_eV": 3.016, "absorption_edge's_rise_eV": 1.065, "optical_mass_in_electron_masses": 0.433, "unscreened_plasma_energy_eV": 1.68}, "undoped_in_a_uniform_background": {"gap_change_eV": -0.045, "fermi_level_above_the_conduction_edge_eV": 0.987, "absorption_edge's_rise_eV": 1.056, "optical_mass_in_electron_masses": 0.431, "unscreened_plasma_energy_eV": 1.68}, "undoped_with_rigid_bands": {"fermi_level_above_the_conduction_edge_eV": 0.979, "absorption_edge's_rise_eV": 1.094, "optical_mass_in_electron_masses": 0.432, "optical_mass_by_axis": {"across c": 0.439, "along c": 0.419}, "unscreened_plasma_energy_eV": 1.68, "states_at_the_fermi_level_per_eV_cm3": 1.7e+21}}, "band_at_the_fermi_surface": {"slope_over_the_undoped_band's": 1.0, "with_only_the_seven_nearest_put_down_to_the_array": 1.0, "with_the_array's_own_slowing": 1.0, "weight_kept_percent": 99, "on_the_dopant_percent": 0.4, "on_the_replaced_atom_when_undoped_percent": 1.0}, "scattering_potential_for_electrons_eV_ang3": 11.0}, "LAK, a meta-GGA made for gaps and bonding": {"k_mesh": "3×3×3, through Γ", "spin": "It was run without spin.", "outcome": "Each dopant gives 1 free electron to the host's conduction band, or 8.8×10²⁰ cm⁻³.", "undoped_gap_eV": 1.462, "gap_change_eV": 0.004, "conduction_edge": {"shift_eV": -0.031, "weight_kept_percent": 100, "on_the_dopant_percent": 0.7}, "valence_edge": {"shift_eV": -0.035, "weight_kept_percent": 92, "on_the_dopant_percent": 0.0}, "free_electrons": {"with_the_dopant": {"fermi_level_above_the_conduction_edge_eV": 1.017, "fermi_level_above_the_valence_edge_eV": 2.483, "absorption_edge's_rise_eV": 1.132, "optical_mass_in_electron_masses": 0.439, "unscreened_plasma_energy_eV": 1.66}, "undoped_in_a_uniform_background": {"gap_change_eV": -0.006, "fermi_level_above_the_conduction_edge_eV": 1.026, "absorption_edge's_rise_eV": 1.131, "optical_mass_in_electron_masses": 0.437, "unscreened_plasma_energy_eV": 1.67}, "undoped_with_rigid_bands": {"fermi_level_above_the_conduction_edge_eV": 1.024, "absorption_edge's_rise_eV": 1.136, "optical_mass_in_electron_masses": 0.438, "optical_mass_by_axis": {"across c": 0.443, "along c": 0.427}, "unscreened_plasma_energy_eV": 1.67, "states_at_the_fermi_level_per_eV_cm3": 1.7e+21}}, "band_at_the_fermi_surface": {"slope_over_the_undoped_band's": 1.0, "with_only_the_seven_nearest_put_down_to_the_array": 1.0, "with_the_array's_own_slowing": 1.0, "weight_kept_percent": 99, "on_the_dopant_percent": 0.5, "on_the_replaced_atom_when_undoped_percent": 0.9}, "scattering_potential_for_electrons_eV_ang3": 14.0}, "agreement": "The methods agree on the number of free carriers. At the undoped lattice the gap narrows in HSE06 and TASK, and changes by no more than 0.01 eV in r²SCAN and LAK. Against the rigid bands', the optical mass changes by no more than 8% in HSE06, r²SCAN, TASK and LAK."}, "run_times": ["PBEsol relaxation of a doped cell in VASP, 6 runs (72 atoms): 377 to 1,213 s each on 8 vCPUs (AMD EPYC).", "r²SCAN relaxation of a doped cell in VASP, 4 runs (72 to 96 atoms): 855 to 3,028 s each on 32 vCPUs (AMD EPYC, Intel Xeon).", "r²SCAN bands of the doped cell in VASP (96 atoms): 746 s on 32 vCPUs (AMD EPYC).", "r²SCAN bands of the undoped cell in VASP (96 atoms): 664 s on 32 vCPUs (AMD EPYC).", "r²SCAN bands of the undoped cell with carriers in a uniform background in VASP (96 atoms): 846 s on 32 vCPUs (AMD EPYC).", "TASK bands of the doped cell in VASP (96 atoms): 1,940 s on 32 vCPUs (AMD EPYC).", "TASK bands of the undoped cell in VASP (96 atoms): 1,267 s on 32 vCPUs (AMD EPYC).", "TASK bands of the undoped cell with carriers in a uniform background in VASP (96 atoms): 1,005 s on 32 vCPUs (AMD EPYC).", "LAK bands of the doped cell in VASP (96 atoms): 675 s on 32 vCPUs (AMD EPYC).", "LAK bands of the undoped cell in VASP (96 atoms): 598 s on 32 vCPUs (AMD EPYC).", "LAK bands of the undoped cell with carriers in a uniform background in VASP (96 atoms): 1,056 s on 32 vCPUs (AMD EPYC).", "HSE06 bands of the doped cell in VASP (96 atoms): 7,008 s on 32 vCPUs (AMD EPYC).", "HSE06 bands of the undoped cell in VASP (96 atoms): 7,174 s on 32 vCPUs (AMD EPYC).", "HSE06 bands of the undoped cell with carriers in a uniform background in VASP (96 atoms): 9,400 s on 32 vCPUs (AMD EPYC).", "r²SCAN stress of the doped cell in VASP (96 atoms): 1,198 s on 32 vCPUs (AMD EPYC).", "r²SCAN stress of the undoped cell in VASP (96 atoms): 1,824 s on 32 vCPUs (AMD EPYC)."]}